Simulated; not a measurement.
{"formula": "B2S2O9", "space_group": "C2", "property": "electronic permittivity and Born charges", "method": {"name": "HSE06 perturbation theory, with the ions held, on the structure from r²SCAN+rVV10", "program": "dft", "known_error": "In our tests of HSE06 on 19 crystals without moments, the electronic permittivity was typically 2% from the measured one, and at worst 35% too low."}, "notes": ["The indices and the reflectance, at normal incidence, hold well below the gap and above the vibrations, and the polarisability is by Clausius and Mossotti's relation. A single permittivity is a mean over directions, and the single index and the reflectance follow from the mean electronic permittivity. The principal indices are listed lowest first, and the birefringence is their spread.", "Tensors have x along a and y in the plane of a and b, and a Born tensor is that of the atom at its site's listed position, with a row for each direction of the field. An element's sites are numbered in the structure's order.", "The structure's stability wasn't tested in HSE06.", "The remaining notes are on the crystal's structure and ground state.", "The gap in r²SCAN+rVV10 is typically 20 to 30% too narrow, by our tests."], "structure": {"cell": {"a": 7.769, "b": 4.151, "c": 8.459, "beta": 95.16}, "sites": [["B", "4c", 0.0019, 0, 0.8536], ["S", "4c", 0.1679, 0.4986, 0.7291], ["O", "2a", 0, 0.8552, 0], ["O", "4c", 0.0361, 0.7659, 0.7253], ["O", "4c", 0.1321, 0.2671, 0.8615], ["O", "4c", 0.166, 0.1614, 0.208], ["O", "4c", 0.1685, 0.3501, 0.5798]], "relaxed_in": "r²SCAN+rVV10", "starting_structure": "a calculated one from the Materials Project"}, "values": {"electronic_permittivity": 2.54, "refractive_index": 1.6, "principal_refractive_indices": [1.574, 1.603, 1.609], "birefringence": 0.035, "reflectance_below_the_gap": 0.053, "electronic_polarisability_Å3_per_formula_unit": 11.0, "electronic_permittivity_tensor": [[2.58, 0, -0.02], [0, 2.57, 0], [-0.02, 0, 2.48]], "born_charges_e": [{"site": "B", "mean": 2.75, "tensor": [[2.91, -0.33, -0.09], [0.35, 2.78, 0.53], [-0.09, -0.55, 2.56]]}, {"site": "S", "mean": 3.78, "tensor": [[3.99, 0.31, -0.06], [-0.34, 3.97, -0.45], [-0.02, 0.35, 3.39]]}, {"site": "O1", "mean": -1.62, "tensor": [[-1.1, 0, 0.16], [0, -1.19, 0], [0.21, 0, -2.58]]}, {"site": "O2", "mean": -1.55, "tensor": [[-1.49, 0.85, 0.36], [0.86, -2.13, -0.56], [0.21, -0.38, -1.03]]}, {"site": "O3", "mean": -1.57, "tensor": [[-1.4, -0.72, 0.36], [-0.79, -2.06, 0.63], [0.32, 0.51, -1.24]]}, {"site": "O4", "mean": -1.59, "tensor": [[-2.65, 0.11, -0.73], [0.09, -1.07, 0.08], [-0.58, 0.03, -1.05]]}, {"site": "O5", "mean": -1.01, "tensor": [[-0.8, -0.02, 0.08], [0.04, -0.9, -0.12], [0.05, -0.27, -1.35]]}]}, "ground_state": {"method": "r²SCAN+rVV10", "program": "dft", "energy_above_hull_meV_per_atom": 0, "magnetic_order": "none"}, "notes_on_the_results": {"notes": ["Light that passes straight through the layers has indices of 1.603 and 1.608, which differ by 0.005."]}, "run_times": {"this_property": ["HSE06 single point (13 atoms, 24 k-points): 24 s on 16 vCPUs (AMD EPYC).", "HSE06 DFPT permittivity and Born charges with their ground state (13 atoms, 24 k-points, 96-point k-mesh for the field's response in a reduced basis, 18-point k-mesh for the exact exchange in that response): 26 min on 32 vCPUs (Intel Xeon).", "Together these used 14 vCPU-hours."]}}